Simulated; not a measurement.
{"formula": "Ge5Si11", "space_group": "P1", "property": "band gap", "method": {"name": "HSE06, without phonons or spin–orbit coupling, but for the values that name the coupling", "program": "dft", "known_error": "In our tests on 150 semiconductors to which it gave 1 to 4 eV, HSE06 missed the measured gap by 0.3 eV on average, and was up to about 1 eV too narrow in ionic ones."}, "notes": ["HSE06's band edges were sought on its k-mesh, at points where the ground state's bands lie at or near their edges, and where its own levels pointed to a narrower gap. So a place that symmetry doesn't fix is usually taken from those bands, and is only rough.", "Coordinates of k are in the reciprocal axes of the conventional cell."], "structure": {"cell": {"a": 6.746, "b": 10.303, "c": 10.304, "alpha": 81.78, "beta": 83.73, "gamma": 70.9}, "sites": [["Ge", "1a", 0, 0, 0], ["Ge", "1a", 0.0012, 0.2508, 0.2502], ["Ge", "1a", 0.0026, 0.8747, 0.3741], ["Ge", "1a", 0.3693, 0.6746, 0.7389], ["Ge", "1a", 0.3714, 0.4253, 0.4812], ["Ge", "1a", 0.3719, 0.0438, 0.6136], ["Ge", "1a", 0.4946, 0.4347, 0.6924], ["Ge", "1a", 0.5025, 0.1852, 0.4356], ["Ge", "1a", 0.8723, 0.7317, 0.5513], ["Ge", "1a", 0.8784, 0.3564, 0.674], ["Si", "1a", 0.0007, 0.6251, 0.1264], ["Si", "1a", 0.0001, 0.375, 0.8794], ["Si", "1a", 0.3711, 0.2931, 0.8656], ["Si", "1a", 0.3738, 0.547, 0.1103], ["Si", "1a", 0.3793, 0.17, 0.2312], ["Si", "1a", 0.3799, 0.7965, 0.3584], ["Si", "1a", 0.379, 0.9192, 0.9876], ["Si", "1a", 0.4967, 0.8105, 0.562], ["Si", "1a", 0.4994, 0.3132, 0.0637], ["Si", "1a", 0.4984, 0.0608, 0.8182], ["Si", "1a", 0.5018, 0.9369, 0.188], ["Si", "1a", 0.502, 0.5654, 0.3093], ["Si", "1a", 0.5016, 0.6868, 0.9424], ["Si", "1a", 0.8707, 0.2367, 0.0467], ["Si", "1a", 0.8692, 0.9836, 0.7971], ["Si", "1a", 0.8729, 0.8577, 0.1716], ["Si", "1a", 0.8732, 0.4874, 0.2966], ["Si", "1a", 0.874, 0.608, 0.9261], ["Si", "1a", 0.878, 0.1089, 0.4239], ["Si", "1a", 0.9922, 0.7503, 0.7564], ["Si", "1a", 0.9958, 0.4991, 0.4983], ["Si", "1a", 0.9956, 0.1209, 0.6269]], "relaxed_in": "r²SCAN", "starting_structure": "a calculated one from the Open Quantum Materials Database"}, "values": {"band_gap_eV": 1.08, "gap_type": "indirect", "valence_top_at": "Γ", "conduction_bottom_at": "near k = (−0.19, 0.22, 0.41)", "least_direct_gap_eV": 1.41, "least_direct_gap_at": "near k = (0.35, 0.2, −0.2)", "band_gap_with_spin_orbit_eV": 1.04}, "ground_state": {"method": "r²SCAN", "program": "dft", "energy_above_hull_meV_per_atom": 7, "band_gap_eV": 0.74, "magnetic_order": "none"}, "notes_on_the_results": {"notes": ["The gap with spin–orbit coupling is HSE06's, less the 0.04 eV that the coupling takes from the gap in r²SCAN on this structure."]}, "run_times": {"this_property": ["HSE06 single point with band energies (32 atoms, 16 k-points, bands at 7 k-points): 60 s on 32 vCPUs (AMD EPYC).", "r²SCAN+SOC single point with band energies (32 atoms, 32 k-points, with a search for the band edges over many further k-points): 3.2 min on 16 vCPUs (AMD EPYC).", "Together these used 83 vCPU-minutes.", "Of these, the runs added for a study of the band edges with spin–orbit coupling (methods run: r²SCAN+SOC) used 51 vCPU-minutes.", "A calculation may also rest on runs that weren't added for it."]}}